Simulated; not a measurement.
{"formula": "Y3Cu3Sb4", "space_group": "I-43d", "property": "point defect", "of": {"defect": "Te on Sb's site"}, "method": {"name": "r²SCAN supercell at one k-point, searched from several starting structures in PBEsol, corrected for its size, and set against HSE06's band edges", "program": "VASP 6.6.1, with our DFT code for the band edges and the permittivity, and pydefect 0.10.1 for the correction"}, "notes": ["Only the nearest neighbours are listed, so longer bonds may be left out."], "caution": "Some of these results are doubtful; see the notes after them.", "values": {"host_band_gap_eV": 0.63, "stable_charges": [1, 0], "transition_levels": [{"charges": "+1/0", "above_valence_band_eV": 0.62, "below_conduction_band_eV": 0.01, "kind": "shallow donor"}], "formation_energy_with_fermi_level_at_valence_band_top_eV": {"+1": 0.48, "0": 1.1}, "formation_energy_with_fermi_level_in_mid_gap_eV": 0.79, "growth_for_these_energies": {"favours_the_defect": "most", "chemical_potentials_from_elements_at_0_K_eV": {"Te": -1.07, "Sb": 0.0}, "in_equilibrium_with": ["the phases into which the crystal would decompose, in its place", "elemental Cu", "solid YCuSb₂ from the Materials Project", "solid YSbTe (structure by analogy)"]}}, "structure": {"cell": {"a": 9.569}, "sites": [["Y", "12a", 0.375, 0, 0.25], ["Cu", "12b", 0.875, 0, 0.25], ["Sb", "16c", 0.0782, 0.0782, 0.0782]], "relaxed_in": "r²SCAN", "starting_structure": "a calculated one from the Materials Project"}, "ground_state": {"method": "r²SCAN", "program": "our DFT code", "energy_above_hull_meV_per_atom": 8, "magnetic_order": "none"}, "notes_on_the_results": {"notes": ["Charges from +1 to −1 were calculated, in a supercell of 60 atoms whose images lie 9.6 Å apart. There, at one mean-value k-point, away from Γ, VASP relaxed ten defect structures with PBEsol, and then, with r²SCAN, the best at each charge that the defect held. A relaxation stops, often at its first step in the second functional, once it is predicted to gain under 4 meV more in the first or 8 meV in the second, and that gain is counted. One that runs out of steps may have up to 50 meV left. The size correction (after Kumagai and Oba) uses a static permittivity of 28, from our DFT code's perturbation theory with r²SCAN. That functional gives this crystal a direct gap of only 0.48 eV, so the permittivity is a rough one, from a coarse k-mesh that avoids the points of high symmetry.", "Aligned by the mean electrostatic potential, HSE06's valence-band top lies 0.18 eV below r²SCAN's, and its conduction-band bottom 0.02 eV above r²SCAN's, whose gap is 0.44 eV with the supercell's settings. These values leave out spin–orbit coupling, which narrows the ground state's gap by 0.09 eV. Unless it is said below, a deep level stays put while those edges move, so its depth changes by that edge's shift.", "The level (+1/0) is shallow: no deeper state of its electron was found by a search that began in PBEsol, and a hydrogen-like model with a calculated band mass of 0.29 free-electron masses binds it by under 0.01 eV.", "At a charge of +1, it has 3 Cu at 2.68 Å and 6 Y at 3.28 to 3.45 Å, where Sb had 3 Cu at 2.65 Å and 6 Y at 3.26 to 3.37 Å.", "These energies put the crystal 8 meV per atom above its competing phases of other formulas, which is within the functional's error, so it is taken as level with them, which narrows the chemical potentials' range or fixes them.", "At a charge of −1 the extra electrons spread widely from each of the search's usual starting structures that settled in PBEsol, whose conduction band lies too low. So four distorted starting structures were relaxed again at a k-point where that band lies 0.39 eV higher. None gave a settled structure with those electrons localised in the gap. A DX centre isn't ruled out.", "The remaining notes are on the crystal's structure and ground state.", "In r²SCAN, a gap as narrow as this crystal's is often half the real one, or less."], "on_the_method": {"known_error": "Twenty donors' levels were 0.15 eV from measured ones on average, but the seven deeper than 0.1 eV were 0.4 off and the worst 1.4; formation energies were 0.5 eV off for Schottky and Frenkel pairs, nearly all in halides, and a like calculation of neutral oxygen vacancies was 0.8 eV off."}}, "run_times": {"this_property": ["Our DFT code, r²SCAN single point (20 atoms, 3×3×3 k-mesh): 8 s on 4 vCPUs (Intel Xeon 6975P-C).", "Our DFT code, HSE06 single point with band energies (20 atoms, 32 k-points, bands at 1 k-point): 2.5 min on 16 vCPUs (AMD EPYC).", "Our DFT code, r²SCAN single point with band energies (20 atoms, 4×4×4 k-mesh, bands at 4 k-points): 22 s on 4 vCPUs (AMD EPYC).", "Our DFT code, r²SCAN DFPT permittivity and Born charges with their ground state (20 atoms, 3×3×3 k-mesh): 4.9 min on 16 vCPUs (AMD EPYC).", "Our DFT code, r²SCAN DFPT Γ-point phonons with their ground state (20 atoms, 3×3×3 k-mesh): 21 min on 16 vCPUs (AMD EPYC).", "pydefect, finite-size charge corrections, 9 runs: 2 s each on 4 vCPUs, summing to 18 s.", "Its runs, timed or not, include those on the perfect crystal, and any on an element, but not those behind its hull of competing phases."]}}